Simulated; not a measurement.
{"formula": "Mg2Ni6C", "space_group": "P4/mmm", "property": "relaxed structure and formation energy", "method": {"name": "r²SCAN", "program": "dft", "known_error": "On magnetic metals in our tests, it missed measured formation enthalpies by 0.08 eV per atom and volumes by 2% on average. Its competing phases and elements may have used any of our builds. Put on one zero, their energies agreed within 0.13 meV per atom in nine of ten, but about one magnetic run in fifty ended in another state."}, "notes": ["A learned potential took the relaxation's first steps, and DFT finished it. No distortion of lower symmetry was looked for, except any that an order of spins or orbitals brings, so the crystal may be unstable against one.", "The hull is built from a list of measured and predicted phases of these elements, in the same method. Most of those were relaxed by a learned potential and then loosely by DFT, which in a few left the potential's cell as it was.", "In our tests the cohesive energies of 22 transition metals missed by 0.4 eV per atom on average, and a compound carries its elements' errors in proportion.", "The states at the Fermi level are averaged over about 0.1 eV.", "A label such as Ni1 counts that element's sites, in the structure's order."], "caution": "Some of these results are doubtful; see the notes after them.", "structure": {"cell": {"a": 3.761, "c": 7.072}, "sites": [["Mg", "2g", 0, 0, 0.2597], ["Ni", "2e", 0, 0.5, 0.5], ["Ni", "2f", 0, 0.5, 0], ["Ni", "2h", 0.5, 0.5, 0.2637], ["C", "1c", 0.5, 0.5, 0]], "relaxed_in": "r²SCAN", "before_relaxation": {"source": "a calculated one, made by putting other elements into a structure from the Materials Project or the Crystallography Open Database and relaxing it with the learned potential PET-OMat", "space_group": "P4/mmm", "cell": {"a": 3.809, "c": 7.071}, "sites": [["Mg", "2g", 0, 0, 0.2578], ["Ni", "2e", 0, 0.5, 0.5], ["Ni", "2f", 0, 0.5, 0], ["Ni", "2h", 0.5, 0.5, 0.2656], ["C", "1c", 0.5, 0.5, 0]]}}, "values": {"formation_energy_eV_per_atom": -0.115, "energy_above_hull_meV_per_atom": 65, "cohesive_energy_eV_per_atom": 4.44, "band_gap_eV": 0.0, "states_at_fermi_level_per_eV_per_atom": 0.14, "unenhanced_sommerfeld_coefficient_mJ_per_K2_per_mol_of_atoms": 0.33, "density_g_per_cm3": 6.85, "volume_Å3_per_atom": 11.12, "magnetic_order": "antiferromagnetic", "kind_of_order_is_decided_in_this_method": true, "net_moment_μB_per_formula_unit": 0.0, "dimensions_of_bonding": 3, "is_polar": false, "nearest_neighbours_Å": {"Ni–C": 1.87, "Ni–Ni": 2.52, "Mg–Ni": 2.53}, "neighbours": {"Mg": "12 Ni (4 at 2.53, 4 at 2.63 and 4 at 2.66 Å) [cuboctahedron]", "Ni1": "8 Ni (4 at 2.52 and 4 at 2.66 Å) and 4 Mg at 2.53 Å [cuboctahedron]", "Ni2": "2 C at 1.88 Å (180° apart), 4 Mg at 2.63 Å and 8 Ni (4 at 2.65 and 4 at 2.66 Å)", "Ni3": "1 C at 1.87 Å, 8 Ni (4 at 2.52 and 4 at 2.65 Å) and 4 Mg at 2.66 Å", "C": "6 Ni (2 at 1.87 and 4 at 1.88 Å) [CNi₆ octahedron]"}, "shortest_distances_of_other_pairs_Å": {"Mg–Mg": 3.4}, "lowest_mixture_of_other_formulas": [{"formula": "MgNi3C", "space_group": "Pm-3m", "share_of_atoms": 0.556, "formation_energy_eV_per_atom": -0.109, "structure_is_from": "the Materials Project"}, {"formula": "MgNi2", "space_group": "P6_3/mmc", "share_of_atoms": 0.333, "formation_energy_eV_per_atom": -0.167, "structure_is_from": "the Materials Project"}, {"formula": "Ni", "share_of_atoms": 0.111}], "energy_above_that_mixture_meV_per_atom": 1}, "notes_on_the_results": {"notes": ["The formation energy is relative to hcp Mg, ferromagnetic fcc Ni and graphite.", "The crystal lies 65 meV per atom above another structure of this formula, one from Alexandria in space group Fm-3m. That structure has a formation energy of −0.180 eV per atom and 11.0 Å³ per atom, and is listed with 9 atoms in its primitive cell. On its own mesh of k-points, that structure's gap is zero in r²SCAN.", "DFT often gives a metal weak moments that the real one lacks, so this one's may not be real.", "It has no gap, as the valence and conduction bands overlap, by at least 0.57 eV."]}, "run_times": {"relaxation_and_ground_state": ["The learned potential PET-OMat, first guess at the structure, which DFT may not use (9 atoms): 8 s on 4 vCPUs (Intel Xeon).", "r²SCAN single point, 10 runs: from 8 s (9 atoms, 300 k-points, light settings) to 57 s (18 atoms, 196 k-points, spin-polarised, light settings) on 4 vCPUs (AMD EPYC), summing to 3.7 min.", "r²SCAN single point, 5 runs (spin-polarised): from 17 s (18 atoms, 150 k-points, light settings) to 29 s (18 atoms, 484 k-points) on 16 vCPUs (AMD EPYC), summing to 1.9 min.", "r²SCAN relaxation (9 atoms, 384 k-points, spin-polarised, 6 steps): 9 s on 16 vCPUs (AMD EPYC).", "r²SCAN single point with band energies, 5 runs (18 atoms, 484 k-points, spin-polarised): from 24 s (bands at 21 k-points) to 67 s (bands at 174 k-points) on 16 vCPUs (AMD EPYC), summing to 3.6 min.", "Together these used 1.8 vCPU-hours."]}}